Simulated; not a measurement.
{"formula": "Cs2SBr6", "space_group": "Fm-3m", "property": "electric field gradients and quadrupole couplings", "method": {"name": "r²SCAN+rVV10", "program": "dft", "known_error": "In our tests on 74 crystals, 83 quadrupole couplings of various elements lay typically 10% from the measured ones, and within 25% four times in five, though small ones can be far off."}, "notes": ["The gradients are for atoms at rest. Vzz is the tensor's principal value of largest size. A coupling is the size of eQVzz/h, for the isotope's tabulated quadrupole moment Q (Stone, IAEA, INDC(NDS)-0833, 2021).", "The remaining notes are on the crystal's structure and ground state.", "The gap of a halide in r²SCAN+rVV10 is typically 25 to 35% too narrow, by our tests."], "structure": {"cell": {"a": 10.577}, "sites": [["Cs", "8c", 0.25, 0.25, 0.25], ["S", "4a", 0, 0, 0], ["Br", "24e", 0.2375, 0, 0]], "relaxed_in": "r²SCAN+rVV10", "starting_structure": "a calculated one from the Open Quantum Materials Database"}, "values": {"sites": {"Cs": {"Vzz_1e21_V_per_m2": 0.0}, "S": {"Vzz_1e21_V_per_m2": 0.0}, "Br": {"Vzz_1e21_V_per_m2": 53.9, "asymmetry": 0.0, "Vzz_axis": "along ⟨100⟩ (towards a neighbouring S)", "isotope": "79Br", "quadrupole_coupling_size_MHz": 402, "highest_NQR_line_MHz": 201}}}, "ground_state": {"method": "r²SCAN+rVV10", "program": "dft", "energy_above_hull_meV_per_atom": 0, "magnetic_order": "none"}, "notes_on_the_results": {"notes": ["Among the atoms of Br, Vzz lies along 3 different directions.", "By Löwdin's projections, Br's p orbital along the axis of Vzz holds 1.43 electrons, and the two across it 1.88 each on average. These counts move charge from anions to cations, so they compare only between sites with like neighbours, and to about 0.03 electron. In our tests such counts followed large changes of a gradient, but not always those of about 10%.", "The remaining notes are on the crystal's structure and ground state.", "The crystal's relaxation began in space group I4/m with 9 atoms in the primitive cell, and ended within 0.03 Å of the higher symmetry of space group Fm-3m."]}, "run_times": {"this_property": ["r²SCAN+rVV10 single point with electric field gradients (9 atoms, 5×5×5 k-mesh): 28 s on 4 vCPUs (Intel Xeon).", "r²SCAN+rVV10 single point (9 atoms, 5×5×5 k-mesh): 29 s on 4 vCPUs (Intel Xeon).", "Together these used 3.8 vCPU-minutes."]}}